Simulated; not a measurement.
{"formula": "MoO3", "space_group": "Pnma", "property": "relaxed structure and ground state", "method": {"name": "SCAN", "program": "VASP 6.6.1", "in_general": "The crystal is relaxed with density functional theory in VASP, a plane-wave PAW code, using SCAN, a meta-GGA functional, with spin. DFT starts from a learned potential's guess (PET-MAD or PET-OMat) where that lies near the starting structure, and from the starting structure too where the guess goes far. A few collinear magnetic orders are tried wherever a moment survives, and the relaxation keeps the starting symmetry unless such an order lowers it. All this is at 0 K, for perfectly ordered crystals, without zero-point energy, spin–orbit coupling, a Hubbard U or long-range dispersion forces. VASP gives the energies, forces and stresses, and our own optimiser moves the atoms and the cell, with the stress corrected for the finite cutoff."}, "values": {"volume_Å3_per_atom": 12.97, "density_g_per_cm3": 4.61, "formation_energy_eV_per_atom": -2.055, "band_gap_eV": 2.33, "least_direct_gap_eV": 3.23, "magnetic_order": "none"}, "structure": {"cell": {"a": 14.432, "b": 3.672, "c": 3.917}, "sites": [["Mo", "4c", 0.101, 0.25, 0.0707], ["O", "4c", 0.0862, 0.25, 0.5118], ["O", "4c", 0.216, 0.25, 0.0248], ["O", "4c", 0.4369, 0.25, 0.4931]], "relaxed_in": "SCAN", "starting_structure": "a measured one from the Crystallography Open Database", "before_relaxation": {"space_group": "Pnma", "cell": {"a": 13.86, "b": 3.697, "c": 3.962}, "sites": [["Mo", "4c", 0.1013, 0.25, 0.085], ["O", "4c", 0.0881, 0.25, 0.5211], ["O", "4c", 0.2212, 0.25, 0.0348], ["O", "4c", 0.4361, 0.25, 0.5019]]}}, "measured": ["Measured at an unlisted temperature: a = 13.860 Å, b = 3.697 Å and c = 3.962 Å (Sitepu, Powder Diffraction, 2009; COD 9014987). The relaxed volume is 2.2% larger. In the measured cell, the relaxed fractional coordinates put every atom within 0.09 Å of its measured place."], "notes_on_the_results": {"notes": ["Relaxed MoO₃: space group Pnma, 16 atoms in the primitive cell, 12.97 Å³ per atom, 4.61 g/cm³", "Neighbours: Mo has 6 O (4 at 1.67 to 1.94 and 2 at 2.20 to 2.38 Å) [MoO₆ octahedron, uneven bonds, angles 73 to 105°]. O1 has 2 Mo at 1.74 and 2.20 Å (167° apart). O2 has 1 Mo at 1.67 Å. O3 has 3 Mo (2 at 1.94 and 1 at 2.38 Å, the nearest two 142° apart). The shortest Mo–Mo distance is 3.49 Å.", "The strongest bonds, judged by their lengths, form layers, and the shortest contact between those is O–O at 2.86 Å.", "Formation energy: −2.055 eV per atom, from bcc Mo (space group Im-3m) and O₂ molecules.", "Magnetism: no moments survive from a start with parallel spins.", "Band gap (SCAN): 2.33 eV, indirect, from the zone-boundary point k = (0, 0.5, 0.5) to Γ. The least direct gap is 3.23 eV, at Γ. Here k is in the reciprocal axes of the conventional cell."]}, "run_times": {"this_calculation": ["VASP, SCAN single point (16 atoms, 24 k-points, spin-polarised, light settings): 4.6 min on 4 vCPUs (AMD EPYC).", "The learned potential PET-OMat, finite-difference Hessian to precondition DFT's relaxation, 2 runs (16 atoms): 7 to 9 s each on 4 vCPUs.", "VASP, SCAN relaxation (16 atoms, 24 k-points, 16 steps): 33 min on 4 vCPUs (AMD EPYC).", "VASP, SCAN relaxation (16 atoms, 98 k-points, 10 steps): 19 min on 16 vCPUs (AMD EPYC).", "VASP, SCAN single point with band energies (16 atoms, 50 k-points, bands at 74 k-points): 3.9 min on 16 vCPUs (Intel Xeon).", "Together these used 8.6 vCPU-hours."]}}